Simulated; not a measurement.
{"material": "amorphous Hf₀.₈Al₀.₂O₁.₃₈N₀.₃₅ on 4H-SiC", "family": "amorphous insulators on GaN and silicon carbide", "design": {"channel": "4H-SiC", "host": "Hf", "guest": "Al", "share": 0.2, "nitrogen": 0.2}, "what": "one periodic stack of amorphous Hf₀.₈Al₀.₂O₁.₃₈N₀.₃₅ and 4H-SiC(0001), with two interfaces", "formula": "Al7Hf29C120H24N15O58Si120", "method": "Quenched from the melt with the learned potential PET-MAD, and partly relaxed in r²SCAN with the channel's inner planes held. The barriers use this stack's line-up, HSE06 edges for the channel, and dielectric-dependent PBE0 edges for the vibrating glass. The channel is two mirrored halves, whose backs are capped with hydrogen and face each other across a gap.", "check_against_measurements": {"summary": "Barriers for holes were compared with 18 photoemission values from three groups, mostly of simple oxides on GaN. A change of insulator within one group's values was 0.63 eV off, against 1.03 eV for predicting no change, but among the metal oxides alone it was hardly better than predicting no change. Barriers for electrons failed the same check (1.6 eV off, no better than no change), and oxynitrides, the interface's own dipole and the other properties are unchecked.", "properties": {"barrier for holes": {"bar": "missed, with an error in a change of 0.63 eV, where 0.5 was allowed and predicting no change gives 1.03", "least_change_taken_as_resolved": "0.65 eV"}}, "failed": {"barrier for electrons": "an error in a change of 1.63 eV, against a bar of 0.50 and 1.60 for predicting no change"}}, "known_limit": "Against 12 measured cases on GaN and SiC, ten of this method's conduction edges were within about 0.8 eV, as often high as low. MgO's was about 3 eV too low, and that of an oxide of Al and Ti 1.5 eV too high. So a change in the barrier for electrons between insulators was no better than predicting none.", "caveats": ["By our own rule, a cell is partly crystallised if its cations' strongest Bragg peak is over half a perfect crystal's. Glassy ones have 0.15 to 0.4 of it, and some lie between.", "The hybrid's gaps of these glasses can miss those of real films by about 2 eV either way. Silica's is 9.9 eV against a measured 8.9 (Afanas'ev and Stesmans, 2000), and MgO's barriers on GaN are 2.3 eV for holes and 0.1 for electrons, against a measured 1.2 and 2.8 (Supardan and colleagues, 2019)."], "against_photoemission": "This very pair wasn't compared. In the check's HfO₂ on 4H-SiC, the insulator's conduction edge over the channel's valence edge is 0.23 eV above one group's measured value, and the barrier for holes is 0.57 eV above one group's measured value. Nitrogen moves the valence edge, and this design may miss by another amount.", "quench_ps": 13.8, "partly_crystallised": false, "strongest_bragg_peak_of_the_cations": 0.414, "barriers_ev": {"electrons": 0.462, "holes": 1.267}, "r2scan_gap_at_one_k_point_ev": 2.611, "largest_force_left_ev_angstrom": 0.055, "structure_from_learned_potential": {"lattice_angstrom": [[9.228, 5.328, 0.0], [-9.228, 5.328, 0.0], [0.0, 0.0, 43.321]], "sites_fractional": [["Si", 0.9973, 0.4989, 0.6323], ["Si", 0.1645, 0.834, 0.6325], ["Si", 0.9964, 0.0002, 0.6321], ["Si", 0.1651, 0.3343, 0.6322], ["Si", 0.332, 0.6674, 0.6333], ["Si", 0.3289, 0.1663, 0.6322], ["Si", 0.4994, 0.5017, 0.6314], ["Si", 0.6655, 0.8332, 0.6325], ["Si", 0.4979, 0.0002, 0.6329], ["Si", 0.6621, 0.335, 0.6344], ["Si", 0.8335, 0.6677, 0.6322], ["Si", 0.8298, 0.1647, 0.6342], ["C", 0.1653, 0.6668, 0.619], ["C", 0.3313, 0.0003, 0.6184], ["C", 0.1644, 0.1674, 0.6179], ["C", 0.3323, 0.502, 0.6182], ["C", 0.4982, 0.8331, 0.6187], ["C", 0.4967, 0.333, 0.6184], ["C", 0.6665, 0.6679, 0.618], ["C", 0.8297, 1.0, 0.6181], ["C", 0.6647, 0.1684, 0.6191], ["C", 0.8309, 0.4988, 0.6184], ["C", 0.9996, 0.8343, 0.6178], ["C", 0.9967, 0.3321, 0.6184], ["Si", 0.1664, 0.6666, 0.5747], ["Si", 0.333, 0.0002, 0.5745], ["Si", 0.1663, 0.1669, 0.5744], ["Si", 0.333, 0.5005, 0.5744], ["Si", 0.4998, 0.8333, 0.5747], ["Si", 0.4996, 0.333, 0.5746], ["Si", 0.6669, 0.6672, 0.5744], ["Si", 0.8324, 0.0001, 0.5746], ["Si", 0.6667, 0.1673, 0.5751], ["Si", 0.8327, 0.4992, 0.5747], ["Si", 1.0, 0.8334, 0.5744], ["Si", 0.9989, 0.3327, 0.5747], ["C", 0.1667, 0.5, 0.5601], ["C", 0.3333, 0.8333, 0.5601], ["C", 0.1667, 1.0, 0.5601], ["C", 0.3333, 0.3333, 0.5601], ["C", 0.5, 0.6667, 0.5601], ["C", 0.5, 0.1667, 0.5601], ["C", 0.6667, 0.5, 0.5601], ["C", 0.8333, 0.8333, 0.5601], ["C", 0.6667, 1.0, 0.5601], ["C", 0.8333, 0.3333, 0.5601], ["C", 0.0, 0.6667, 0.5601], ["C", 0.0, 0.1667, 0.5601], ["Si", 0.1667, 0.5, 0.5163], ["Si", 0.3333, 0.8333, 0.5163], ["Si", 0.1667, 1.0, 0.5163], ["Si", 0.3333, 0.3333, 0.5163], ["Si", 0.5, 0.6667, 0.5163], ["Si", 0.5, 0.1667, 0.5163], ["Si", 0.6667, 0.5, 0.5163], ["Si", 0.8333, 0.8333, 0.5163], ["Si", 0.6667, 1.0, 0.5163], ["Si", 0.8333, 0.3333, 0.5163], ["Si", 0.0, 0.6667, 0.5163], ["Si", 0.0, 0.1667, 0.5163], ["C", 0.1667, 0.6667, 0.5018], ["C", 0.3333, 0.0, 0.5018], ["C", 0.1667, 0.1667, 0.5018], ["C", 0.3333, 0.5, 0.5018], ["C", 0.5, 0.8333, 0.5018], ["C", 0.5, 0.3333, 0.5018], ["C", 0.6667, 0.6667, 0.5018], ["C", 0.8333, 0.0, 0.5018], ["C", 0.6667, 0.1667, 0.5018], ["C", 0.8333, 0.5, 0.5018], ["C", 0.0, 0.8333, 0.5018], ["C", 0.0, 0.3333, 0.5018], ["Si", 0.1667, 0.6667, 0.4582], ["Si", 0.3333, 0.0, 0.4582], ["Si", 0.1667, 0.1667, 0.4582], ["Si", 0.3333, 0.5, 0.4582], ["Si", 0.5, 0.8333, 0.4582], ["Si", 0.5, 0.3333, 0.4582], ["Si", 0.6667, 0.6667, 0.4582], ["Si", 0.8333, 0.0, 0.4582], ["Si", 0.6667, 0.1667, 0.4582], ["Si", 0.8333, 0.5, 0.4582], ["Si", 0.0, 0.8333, 0.4582], ["Si", 0.0, 0.3333, 0.4582], ["C", 1.0, 0.5, 0.4438], ["C", 0.1667, 0.8333, 0.4438], ["C", 0.0, 0.0, 0.4438], ["C", 0.1667, 0.3333, 0.4438], ["C", 0.3333, 0.6667, 0.4438], ["C", 0.3333, 0.1667, 0.4438], ["C", 0.5, 0.5, 0.4438], ["C", 0.6667, 0.8333, 0.4438], ["C", 0.5, 1.0, 0.4438], ["C", 0.6667, 0.3333, 0.4438], ["C", 0.8333, 0.6667, 0.4438], ["C", 0.8333, 0.1667, 0.4438], ["Si", 1.0, 0.5, 0.4001], ["Si", 0.1667, 0.8333, 0.4001], ["Si", 0.0, 0.0, 0.4001], ["Si", 0.1667, 0.3333, 0.4001], ["Si", 0.3333, 0.6667, 0.4001], ["Si", 0.3333, 0.1667, 0.4001], ["Si", 0.5, 0.5, 0.4001], ["Si", 0.6667, 0.8333, 0.4001], ["Si", 0.5, 1.0, 0.4001], ["Si", 0.6667, 0.3333, 0.4001], ["Si", 0.8333, 0.6667, 0.4001], ["Si", 0.8333, 0.1667, 0.4001], ["C", 0.1667, 0.6667, 0.3855], ["C", 0.3333, 0.0, 0.3855], ["C", 0.1667, 0.1667, 0.3855], ["C", 0.3333, 0.5, 0.3855], ["C", 0.5, 0.8333, 0.3855], ["C", 0.5, 0.3333, 0.3855], ["C", 0.6667, 0.6667, 0.3855], ["C", 0.8333, 0.0, 0.3855], ["C", 0.6667, 0.1667, 0.3855], ["C", 0.8333, 0.5, 0.3855], ["C", 0.0, 0.8333, 0.3855], ["C", 0.0, 0.3333, 0.3855], ["H", 0.1667, 0.6667, 0.3608], ["H", 0.3333, 0.0, 0.3608], ["H", 0.1667, 0.1667, 0.3608], ["H", 0.3333, 0.5, 0.3608], ["H", 0.5, 0.8333, 0.3608], ["H", 0.5, 0.3333, 0.3608], ["H", 0.6667, 0.6667, 0.3608], ["H", 0.8333, 0.0, 0.3608], ["H", 0.6667, 0.1667, 0.3608], ["H", 0.8333, 0.5, 0.3608], ["H", 0.0, 0.8333, 0.3608], ["H", 0.0, 0.3333, 0.3608], ["Si", 0.0008, 0.5031, 0.0006], ["Si", 0.1701, 0.8372, 0.9995], ["Si", 0.0042, 0.0055, 0.9981], ["Si", 0.168, 0.3357, 0.999], ["Si", 0.3341, 0.6718, 0.9987], ["Si", 0.3364, 0.1705, 0.9995], ["Si", 0.5056, 0.5037, 0.9995], ["Si", 0.6678, 0.8376, 0.9993], ["Si", 0.502, 0.0033, 0.9983], ["Si", 0.67, 0.3402, 1.0], ["Si", 0.8384, 0.6727, 0.0005], ["Si", 0.8376, 0.1685, 0.9992], ["C", 0.1684, 0.6693, 0.0145], ["C", 0.3369, 0.0037, 0.0142], ["C", 0.1696, 0.1711, 0.0137], ["C", 0.3363, 0.5035, 0.0127], ["C", 0.5013, 0.8368, 0.0138], ["C", 0.503, 0.3375, 0.0145], ["C", 0.6698, 0.6713, 0.0138], ["C", 0.8352, 0.0018, 0.0138], ["C", 0.67, 0.171, 0.0129], ["C", 0.8349, 0.5044, 0.0146], ["C", 0.0031, 0.8383, 0.0143], ["C", 0.0019, 0.3352, 0.0141], ["Si", 0.1673, 0.6673, 0.058], ["Si", 0.334, 0.0005, 0.0577], ["Si", 0.167, 0.1673, 0.0576], ["Si", 0.3337, 0.5004, 0.0574], ["Si", 0.4999, 0.834, 0.0577], ["Si", 0.5003, 0.334, 0.0581], ["Si", 0.6672, 0.6677, 0.0579], ["Si", 0.8336, 0.0001, 0.0577], ["Si", 0.6671, 0.1672, 0.0575], ["Si", 0.8335, 0.5008, 0.0583], ["Si", 0.0006, 0.8344, 0.0578], ["Si", 0.0003, 0.3332, 0.0579], ["C", 0.1667, 0.5, 0.0725], ["C", 0.3333, 0.8333, 0.0725], ["C", 0.1667, 1.0, 0.0725], ["C", 0.3333, 0.3333, 0.0725], ["C", 0.5, 0.6667, 0.0725], ["C", 0.5, 0.1667, 0.0725], ["C", 0.6667, 0.5, 0.0725], ["C", 0.8333, 0.8333, 0.0725], ["C", 0.6667, 1.0, 0.0725], ["C", 0.8333, 0.3333, 0.0725], ["C", 0.0, 0.6667, 0.0725], ["C", 0.0, 0.1667, 0.0725], ["Si", 0.1667, 0.5, 0.1162], ["Si", 0.3333, 0.8333, 0.1162], ["Si", 0.1667, 1.0, 0.1162], ["Si", 0.3333, 0.3333, 0.1162], ["Si", 0.5, 0.6667, 0.1162], ["Si", 0.5, 0.1667, 0.1162], ["Si", 0.6667, 0.5, 0.1162], ["Si", 0.8333, 0.8333, 0.1162], ["Si", 0.6667, 1.0, 0.1162], ["Si", 0.8333, 0.3333, 0.1162], ["Si", 0.0, 0.6667, 0.1162], ["Si", 0.0, 0.1667, 0.1162], ["C", 0.1667, 0.6667, 0.1308], ["C", 0.3333, 0.0, 0.1308], ["C", 0.1667, 0.1667, 0.1308], ["C", 0.3333, 0.5, 0.1308], ["C", 0.5, 0.8333, 0.1308], ["C", 0.5, 0.3333, 0.1308], ["C", 0.6667, 0.6667, 0.1308], ["C", 0.8333, 0.0, 0.1308], ["C", 0.6667, 0.1667, 0.1308], ["C", 0.8333, 0.5, 0.1308], ["C", 0.0, 0.8333, 0.1308], ["C", 0.0, 0.3333, 0.1308], ["Si", 0.1667, 0.6667, 0.1744], ["Si", 0.3333, 0.0, 0.1744], ["Si", 0.1667, 0.1667, 0.1744], ["Si", 0.3333, 0.5, 0.1744], ["Si", 0.5, 0.8333, 0.1744], ["Si", 0.5, 0.3333, 0.1744], ["Si", 0.6667, 0.6667, 0.1744], ["Si", 0.8333, 0.0, 0.1744], ["Si", 0.6667, 0.1667, 0.1744], ["Si", 0.8333, 0.5, 0.1744], ["Si", 0.0, 0.8333, 0.1744], ["Si", 0.0, 0.3333, 0.1744], ["C", 1.0, 0.5, 0.1888], ["C", 0.1667, 0.8333, 0.1888], ["C", 0.0, 0.0, 0.1888], ["C", 0.1667, 0.3333, 0.1888], ["C", 0.3333, 0.6667, 0.1888], ["C", 0.3333, 0.1667, 0.1888], ["C", 0.5, 0.5, 0.1888], ["C", 0.6667, 0.8333, 0.1888], ["C", 0.5, 1.0, 0.1888], ["C", 0.6667, 0.3333, 0.1888], ["C", 0.8333, 0.6667, 0.1888], ["C", 0.8333, 0.1667, 0.1888], ["Si", 1.0, 0.5, 0.2325], ["Si", 0.1667, 0.8333, 0.2325], ["Si", 0.0, 0.0, 0.2325], ["Si", 0.1667, 0.3333, 0.2325], ["Si", 0.3333, 0.6667, 0.2325], ["Si", 0.3333, 0.1667, 0.2325], ["Si", 0.5, 0.5, 0.2325], ["Si", 0.6667, 0.8333, 0.2325], ["Si", 0.5, 1.0, 0.2325], ["Si", 0.6667, 0.3333, 0.2325], ["Si", 0.8333, 0.6667, 0.2325], ["Si", 0.8333, 0.1667, 0.2325], ["C", 0.1667, 0.6667, 0.247], ["C", 0.3333, 0.0, 0.247], ["C", 0.1667, 0.1667, 0.247], ["C", 0.3333, 0.5, 0.247], ["C", 0.5, 0.8333, 0.247], ["C", 0.5, 0.3333, 0.247], ["C", 0.6667, 0.6667, 0.247], ["C", 0.8333, 0.0, 0.247], ["C", 0.6667, 0.1667, 0.247], ["C", 0.8333, 0.5, 0.247], ["C", 0.0, 0.8333, 0.247], ["C", 0.0, 0.3333, 0.247], ["H", 0.1667, 0.6667, 0.2717], ["H", 0.3333, 0.0, 0.2717], ["H", 0.1667, 0.1667, 0.2717], ["H", 0.3333, 0.5, 0.2717], ["H", 0.5, 0.8333, 0.2717], ["H", 0.5, 0.3333, 0.2717], ["H", 0.6667, 0.6667, 0.2717], ["H", 0.8333, 0.0, 0.2717], ["H", 0.6667, 0.1667, 0.2717], ["H", 0.8333, 0.5, 0.2717], ["H", 0.0, 0.8333, 0.2717], ["H", 0.0, 0.3333, 0.2717], ["O", 0.9525, 0.9021, 0.7282], ["O", 0.5144, 0.8284, 0.9046], ["O", 0.9955, 0.1709, 0.7237], ["Hf", 0.0192, 0.3404, 0.6991], ["O", 0.672, 0.6709, 0.9083], ["O", 0.837, 0.6619, 0.6695], ["O", 0.1562, 0.5067, 0.7274], ["O", 0.3538, 0.1822, 0.9622], ["O", 0.5087, 0.2005, 0.727], ["O", 0.3646, 0.0301, 0.9048], ["Hf", 0.0061, 0.6738, 0.8766], ["Hf", 0.2081, 0.719, 0.7076], ["O", 0.3919, 0.7371, 0.7333], ["O", 0.2614, 0.9152, 0.7267], ["Hf", 0.2025, 0.4044, 0.8676], ["O", 0.7958, 0.4043, 0.7909], ["Al", 0.2665, 0.5671, 0.7633], ["Hf", 0.1402, 0.9884, 0.6999], ["O", 0.3181, 0.1638, 0.6709], ["O", 0.4413, 0.8782, 0.8436], ["O", 0.0134, 0.6601, 0.7222], ["N", 0.6074, 0.5363, 0.7996], ["Hf", 0.048, 0.1682, 0.9268], ["O", 0.3039, 0.0609, 0.841], ["Hf", 0.8322, 0.5221, 0.7004], ["Hf", 0.8654, 0.1061, 0.8244], ["N", 0.9415, 0.2038, 0.7826], ["O", 0.938, 0.4885, 0.8483], ["N", 0.8733, 0.7204, 0.8443], ["Hf", 0.4913, 0.6531, 0.9335], ["N", 0.3328, 0.6734, 0.9584], ["O", 0.669, 0.3557, 0.9613], ["Hf", 0.122, 0.2006, 0.7634], ["O", 0.3281, 0.5216, 0.9062], ["O", 0.5278, 0.5179, 0.9609], ["Hf", 0.3818, 0.245, 0.8679], ["O", 0.9625, 0.9992, 0.8416], ["N", 0.9849, 0.8184, 0.9035], ["Hf", 0.7776, 0.2242, 0.7664], ["O", 0.6373, 0.7699, 0.8511], ["Al", 0.6225, 0.3774, 0.8065], ["O", 0.9624, 0.753, 0.7852], ["Hf", 0.493, 0.6603, 0.7014], ["O", 0.6842, 0.1834, 0.9096], ["Hf", 0.1408, 0.5072, 0.934], ["O", 0.8498, 0.0197, 0.9038], ["Hf", 0.4514, 0.3292, 0.7027], ["O", 0.1437, 0.7627, 0.834], ["O", 0.1689, 0.838, 0.6711], ["Hf", 0.8371, 0.9825, 0.7008], ["O", 0.846, 0.4957, 0.9013], ["O", 0.0045, 0.2844, 0.8461], ["Al", 0.0106, 0.8456, 0.9451], ["O", 0.8478, 0.679, 0.9615], ["N", 0.8261, 0.1582, 0.6747], ["Hf", 0.8509, 0.3144, 0.8787], ["O", 0.8333, 0.3345, 0.7237], ["O", 0.6661, 0.7963, 0.731], ["O", 0.4983, 0.0014, 0.6707], ["N", 0.1714, 0.0598, 0.7841], ["O", 0.6597, 0.0418, 0.7963], ["Hf", 0.4997, 0.1815, 0.9337], ["Al", 0.3025, 0.7386, 0.8168], ["Hf", 0.8329, 0.8372, 0.8805], ["O", 0.6685, 0.0486, 0.7353], ["O", 0.4247, 0.4806, 0.7239], ["O", 0.0002, 0.4996, 0.6712], ["O", 0.5739, 0.2859, 0.8434], ["O", 0.2999, 0.6148, 0.8503], ["O", 0.2661, 0.4019, 0.7766], ["O", 0.1572, 0.3367, 0.9601], ["Hf", 0.6868, 0.0182, 0.9318], ["O", 0.1632, 0.3429, 0.6698], ["Al", 0.4735, 0.759, 0.8653], ["O", 0.7219, 0.1431, 0.8489], ["Al", 0.7116, 0.7041, 0.8218], ["N", 0.9904, 0.9945, 0.6711], ["O", 0.4979, 0.5053, 0.6695], ["Hf", 0.316, 0.8507, 0.9309], ["N", 0.5073, 0.0067, 0.9579], ["Hf", 0.8083, 0.7346, 0.7554], ["O", 0.3356, 0.673, 0.6724], ["O", 0.1509, 0.6045, 0.7887], ["Al", 0.4158, 0.4966, 0.8054], ["Hf", 0.0967, 0.9321, 0.8228], ["O", 0.8414, 0.1554, 0.9609], ["O", 0.7437, 0.834, 0.7892], ["Hf", 0.5685, 0.8538, 0.7689], ["Hf", 0.7089, 0.5198, 0.9287], ["O", 0.2544, 0.1728, 0.7274], ["O", 0.6623, 0.8269, 0.6714], ["N", 0.1668, 0.838, 0.9603], ["N", 0.0113, 0.0082, 0.9587], ["O", 0.3748, 0.9184, 0.7887], ["O", 0.6546, 0.8368, 0.9606], ["N", 0.4228, 0.6753, 0.7925], ["O", 0.529, 0.2035, 0.7872], ["N", 0.0237, 0.3397, 0.9043], ["Hf", 0.9727, 0.5902, 0.8072], ["Hf", 0.3467, 0.0633, 0.7617], ["O", 0.1685, 0.6748, 0.9045], ["O", 0.712, 0.5524, 0.7303], ["O", 0.9959, 0.4974, 0.9632], ["O", 0.5309, 0.3521, 0.9057], ["Hf", 0.6405, 0.1578, 0.6978], ["Hf", 0.5159, 0.0759, 0.827], ["N", 0.3487, 0.3779, 0.8409], ["O", 0.1997, 0.2179, 0.8931], ["N", 0.6507, 0.3393, 0.6746]]}, "structure_after_r2scan": {"lattice_angstrom": [[9.228, 5.328, 0.0], [-9.228, 5.328, 0.0], [0.0, 0.0, 43.321]], "sites_fractional": [["Si", 0.9975, 0.4971, 0.6325], ["Si", 0.1639, 0.8314, 0.6325], ["Si", 0.9961, 0.9975, 0.6326], ["Si", 0.1651, 0.332, 0.6323], ["Si", 0.3317, 0.665, 0.6333], ["Si", 0.3282, 0.1639, 0.6324], ["Si", 0.4986, 0.4989, 0.6317], ["Si", 0.6646, 0.8305, 0.6327], ["Si", 0.4969, 0.9975, 0.6329], ["Si", 0.6612, 0.3323, 0.6346], ["Si", 0.8329, 0.6651, 0.6325], ["Si", 0.8295, 0.1619, 0.6345], ["C", 0.1651, 0.6648, 0.6191], ["C", 0.3308, 0.9982, 0.6185], ["C", 0.1639, 0.1652, 0.618], ["C", 0.332, 0.4999, 0.6183], ["C", 0.4977, 0.831, 0.6188], ["C", 0.496, 0.3308, 0.6185], ["C", 0.6658, 0.6654, 0.6182], ["C", 0.8295, 0.9974, 0.6183], ["C", 0.6643, 0.1659, 0.6193], ["C", 0.8307, 0.4968, 0.6186], ["C", 0.9989, 0.8318, 0.618], ["C", 0.9967, 0.3304, 0.6186], ["Si", 0.1664, 0.6663, 0.5747], ["Si", 0.3328, 0.9999, 0.5746], ["Si", 0.1661, 0.1664, 0.5745], ["Si", 0.3331, 0.5002, 0.5745], ["Si", 0.4997, 0.8329, 0.5747], ["Si", 0.4994, 0.3326, 0.5747], ["Si", 0.6668, 0.6667, 0.5745], ["Si", 0.8324, 0.9996, 0.5747], ["Si", 0.6667, 0.167, 0.5752], ["Si", 0.8326, 0.4988, 0.5748], ["Si", 0.9999, 0.8331, 0.5745], ["Si", 0.9987, 0.3323, 0.5748], ["C", 0.1667, 0.5, 0.5601], ["C", 0.3333, 0.8333, 0.5601], ["C", 0.1667, 1.0, 0.5601], ["C", 0.3333, 0.3333, 0.5601], ["C", 0.5, 0.6667, 0.5601], ["C", 0.5, 0.1667, 0.5601], ["C", 0.6667, 0.5, 0.5601], ["C", 0.8333, 0.8333, 0.5601], ["C", 0.6667, 1.0, 0.5601], ["C", 0.8333, 0.3333, 0.5601], ["C", 0.0, 0.6667, 0.5601], ["C", 0.0, 0.1667, 0.5601], ["Si", 0.1667, 0.5, 0.5163], ["Si", 0.3333, 0.8333, 0.5163], ["Si", 0.1667, 1.0, 0.5163], ["Si", 0.3333, 0.3333, 0.5163], ["Si", 0.5, 0.6667, 0.5163], ["Si", 0.5, 0.1667, 0.5163], ["Si", 0.6667, 0.5, 0.5163], ["Si", 0.8333, 0.8333, 0.5163], ["Si", 0.6667, 1.0, 0.5163], ["Si", 0.8333, 0.3333, 0.5163], ["Si", 0.0, 0.6667, 0.5163], ["Si", 0.0, 0.1667, 0.5163], ["C", 0.1667, 0.6667, 0.5018], ["C", 0.3333, 0.0, 0.5018], ["C", 0.1667, 0.1667, 0.5018], ["C", 0.3333, 0.5, 0.5018], ["C", 0.5, 0.8333, 0.5018], ["C", 0.5, 0.3333, 0.5018], ["C", 0.6667, 0.6667, 0.5018], ["C", 0.8333, 0.0, 0.5018], ["C", 0.6667, 0.1667, 0.5018], ["C", 0.8333, 0.5, 0.5018], ["C", 0.0, 0.8333, 0.5018], ["C", 0.0, 0.3333, 0.5018], ["Si", 0.1667, 0.6667, 0.4582], ["Si", 0.3333, 0.0, 0.4582], ["Si", 0.1667, 0.1667, 0.4582], ["Si", 0.3333, 0.5, 0.4582], ["Si", 0.5, 0.8333, 0.4582], ["Si", 0.5, 0.3333, 0.4582], ["Si", 0.6667, 0.6667, 0.4582], ["Si", 0.8333, 0.0, 0.4582], ["Si", 0.6667, 0.1667, 0.4582], ["Si", 0.8333, 0.5, 0.4582], ["Si", 0.0, 0.8333, 0.4582], ["Si", 0.0, 0.3333, 0.4582], ["C", 1.0, 0.5, 0.4438], ["C", 0.1667, 0.8333, 0.4438], ["C", 0.0, 0.0, 0.4438], ["C", 0.1667, 0.3333, 0.4438], ["C", 0.3333, 0.6667, 0.4438], ["C", 0.3333, 0.1667, 0.4438], ["C", 0.5, 0.5, 0.4438], ["C", 0.6667, 0.8333, 0.4438], ["C", 0.5, 1.0, 0.4438], ["C", 0.6667, 0.3333, 0.4438], ["C", 0.8333, 0.6667, 0.4438], ["C", 0.8333, 0.1667, 0.4438], ["Si", 1.0, 0.5, 0.4001], ["Si", 0.1667, 0.8333, 0.4001], ["Si", 0.0, 0.0, 0.4001], ["Si", 0.1667, 0.3333, 0.4001], ["Si", 0.3333, 0.6667, 0.4001], ["Si", 0.3333, 0.1667, 0.4001], ["Si", 0.5, 0.5, 0.4001], ["Si", 0.6667, 0.8333, 0.4001], ["Si", 0.5, 1.0, 0.4001], ["Si", 0.6667, 0.3333, 0.4001], ["Si", 0.8333, 0.6667, 0.4001], ["Si", 0.8333, 0.1667, 0.4001], ["C", 0.1667, 0.6667, 0.3855], ["C", 0.3333, 0.0, 0.3855], ["C", 0.1667, 0.1667, 0.3855], ["C", 0.3333, 0.5, 0.3855], ["C", 0.5, 0.8333, 0.3855], ["C", 0.5, 0.3333, 0.3855], ["C", 0.6667, 0.6667, 0.3855], ["C", 0.8333, 0.0, 0.3855], ["C", 0.6667, 0.1667, 0.3855], ["C", 0.8333, 0.5, 0.3855], ["C", 0.0, 0.8333, 0.3855], ["C", 0.0, 0.3333, 0.3855], ["H", 0.1667, 0.6667, 0.3608], ["H", 0.3333, 0.0, 0.3608], ["H", 0.1667, 0.1667, 0.3608], ["H", 0.3333, 0.5, 0.3608], ["H", 0.5, 0.8333, 0.3608], ["H", 0.5, 0.3333, 0.3608], ["H", 0.6667, 0.6667, 0.3608], ["H", 0.8333, 0.0, 0.3608], ["H", 0.6667, 0.1667, 0.3608], ["H", 0.8333, 0.5, 0.3608], ["H", 0.0, 0.8333, 0.3608], ["H", 0.0, 0.3333, 0.3608], ["Si", 0.0004, 0.5008, 0.001], ["Si", 0.1695, 0.8346, 0.9999], ["Si", 0.0034, 0.0025, 0.9984], ["Si", 0.1669, 0.333, 0.9993], ["Si", 0.3334, 0.6688, 0.9989], ["Si", 0.3364, 0.1683, 0.9999], ["Si", 0.5048, 0.5011, 0.9999], ["Si", 0.6667, 0.8345, 0.9997], ["Si", 0.5013, 0.0004, 0.9986], ["Si", 0.6696, 0.338, 0.0002], ["Si", 0.8372, 0.6695, 0.0009], ["Si", 0.8366, 0.1657, 0.9994], ["C", 0.1679, 0.6671, 0.0148], ["C", 0.3363, 0.0015, 0.0144], ["C", 0.1691, 0.1689, 0.0138], ["C", 0.3355, 0.5007, 0.0129], ["C", 0.5007, 0.8343, 0.0141], ["C", 0.5026, 0.3354, 0.0147], ["C", 0.6692, 0.669, 0.0141], ["C", 0.8345, 0.9995, 0.014], ["C", 0.6695, 0.1691, 0.0129], ["C", 0.8346, 0.502, 0.0148], ["C", 0.0024, 0.8356, 0.0145], ["C", 0.001, 0.333, 0.0143], ["Si", 0.1672, 0.667, 0.058], ["Si", 0.334, 0.0, 0.0578], ["Si", 0.1669, 0.167, 0.0576], ["Si", 0.3335, 0.4999, 0.0574], ["Si", 0.4997, 0.8336, 0.0577], ["Si", 0.5003, 0.3337, 0.0581], ["Si", 0.6672, 0.6673, 0.058], ["Si", 0.8335, 0.9996, 0.0577], ["Si", 0.6669, 0.1669, 0.0574], ["Si", 0.8334, 0.5003, 0.0583], ["Si", 0.0004, 0.8339, 0.0579], ["Si", 0.0001, 0.3328, 0.0579], ["C", 0.1667, 0.5, 0.0725], ["C", 0.3333, 0.8333, 0.0725], ["C", 0.1667, 1.0, 0.0725], ["C", 0.3333, 0.3333, 0.0725], ["C", 0.5, 0.6667, 0.0725], ["C", 0.5, 0.1667, 0.0725], ["C", 0.6667, 0.5, 0.0725], ["C", 0.8333, 0.8333, 0.0725], ["C", 0.6667, 1.0, 0.0725], ["C", 0.8333, 0.3333, 0.0725], ["C", 0.0, 0.6667, 0.0725], ["C", 0.0, 0.1667, 0.0725], ["Si", 0.1667, 0.5, 0.1162], ["Si", 0.3333, 0.8333, 0.1162], ["Si", 0.1667, 1.0, 0.1162], ["Si", 0.3333, 0.3333, 0.1162], ["Si", 0.5, 0.6667, 0.1162], ["Si", 0.5, 0.1667, 0.1162], ["Si", 0.6667, 0.5, 0.1162], ["Si", 0.8333, 0.8333, 0.1162], ["Si", 0.6667, 1.0, 0.1162], ["Si", 0.8333, 0.3333, 0.1162], ["Si", 0.0, 0.6667, 0.1162], ["Si", 0.0, 0.1667, 0.1162], ["C", 0.1667, 0.6667, 0.1308], ["C", 0.3333, 0.0, 0.1308], ["C", 0.1667, 0.1667, 0.1308], ["C", 0.3333, 0.5, 0.1308], ["C", 0.5, 0.8333, 0.1308], ["C", 0.5, 0.3333, 0.1308], ["C", 0.6667, 0.6667, 0.1308], ["C", 0.8333, 0.0, 0.1308], ["C", 0.6667, 0.1667, 0.1308], ["C", 0.8333, 0.5, 0.1308], ["C", 0.0, 0.8333, 0.1308], ["C", 0.0, 0.3333, 0.1308], ["Si", 0.1667, 0.6667, 0.1744], ["Si", 0.3333, 0.0, 0.1744], ["Si", 0.1667, 0.1667, 0.1744], ["Si", 0.3333, 0.5, 0.1744], ["Si", 0.5, 0.8333, 0.1744], ["Si", 0.5, 0.3333, 0.1744], ["Si", 0.6667, 0.6667, 0.1744], ["Si", 0.8333, 0.0, 0.1744], ["Si", 0.6667, 0.1667, 0.1744], ["Si", 0.8333, 0.5, 0.1744], ["Si", 0.0, 0.8333, 0.1744], ["Si", 0.0, 0.3333, 0.1744], ["C", 1.0, 0.5, 0.1888], ["C", 0.1667, 0.8333, 0.1888], ["C", 0.0, 0.0, 0.1888], ["C", 0.1667, 0.3333, 0.1888], ["C", 0.3333, 0.6667, 0.1888], ["C", 0.3333, 0.1667, 0.1888], ["C", 0.5, 0.5, 0.1888], ["C", 0.6667, 0.8333, 0.1888], ["C", 0.5, 1.0, 0.1888], ["C", 0.6667, 0.3333, 0.1888], ["C", 0.8333, 0.6667, 0.1888], ["C", 0.8333, 0.1667, 0.1888], ["Si", 1.0, 0.5, 0.2325], ["Si", 0.1667, 0.8333, 0.2325], ["Si", 0.0, 0.0, 0.2325], ["Si", 0.1667, 0.3333, 0.2325], ["Si", 0.3333, 0.6667, 0.2325], ["Si", 0.3333, 0.1667, 0.2325], ["Si", 0.5, 0.5, 0.2325], ["Si", 0.6667, 0.8333, 0.2325], ["Si", 0.5, 1.0, 0.2325], ["Si", 0.6667, 0.3333, 0.2325], ["Si", 0.8333, 0.6667, 0.2325], ["Si", 0.8333, 0.1667, 0.2325], ["C", 0.1667, 0.6667, 0.247], ["C", 0.3333, 0.0, 0.247], ["C", 0.1667, 0.1667, 0.247], ["C", 0.3333, 0.5, 0.247], ["C", 0.5, 0.8333, 0.247], ["C", 0.5, 0.3333, 0.247], ["C", 0.6667, 0.6667, 0.247], ["C", 0.8333, 0.0, 0.247], ["C", 0.6667, 0.1667, 0.247], ["C", 0.8333, 0.5, 0.247], ["C", 0.0, 0.8333, 0.247], ["C", 0.0, 0.3333, 0.247], ["H", 0.1667, 0.6667, 0.2717], ["H", 0.3333, 0.0, 0.2717], ["H", 0.1667, 0.1667, 0.2717], ["H", 0.3333, 0.5, 0.2717], ["H", 0.5, 0.8333, 0.2717], ["H", 0.5, 0.3333, 0.2717], ["H", 0.6667, 0.6667, 0.2717], ["H", 0.8333, 0.0, 0.2717], ["H", 0.6667, 0.1667, 0.2717], ["H", 0.8333, 0.5, 0.2717], ["H", 0.0, 0.8333, 0.2717], ["H", 0.0, 0.3333, 0.2717], ["O", 0.9537, 0.8999, 0.7288], ["O", 0.5126, 0.8213, 0.9047], ["O", 0.9942, 0.167, 0.724], ["Hf", 0.0185, 0.3347, 0.6989], ["O", 0.67, 0.6653, 0.9087], ["O", 0.8356, 0.6577, 0.6698], ["O", 0.1539, 0.5007, 0.7278], ["O", 0.3551, 0.1779, 0.9627], ["O", 0.509, 0.1932, 0.7271], ["O", 0.3631, 0.0263, 0.9055], ["Hf", 0.0036, 0.663, 0.877], ["Hf", 0.2063, 0.7122, 0.7075], ["O", 0.3909, 0.7285, 0.7335], ["O", 0.2602, 0.907, 0.7268], ["Hf", 0.201, 0.395, 0.868], ["O", 0.7946, 0.3916, 0.7915], ["Al", 0.2671, 0.5602, 0.7631], ["Hf", 0.1408, 0.983, 0.6999], ["O", 0.3177, 0.1595, 0.6711], ["O", 0.4397, 0.8681, 0.8435], ["O", 0.0122, 0.6566, 0.7223], ["N", 0.6058, 0.5258, 0.8004], ["Hf", 0.0474, 0.1618, 0.9271], ["O", 0.3003, 0.0498, 0.8419], ["Hf", 0.8316, 0.5164, 0.7002], ["Hf", 0.8634, 0.096, 0.8249], ["N", 0.9411, 0.1938, 0.7832], ["O", 0.9376, 0.4781, 0.8485], ["N", 0.8728, 0.7104, 0.8448], ["Hf", 0.4884, 0.6466, 0.9337], ["N", 0.331, 0.6684, 0.9587], ["O", 0.6684, 0.3526, 0.9616], ["Hf", 0.1214, 0.1935, 0.7635], ["O", 0.3245, 0.5137, 0.9068], ["O", 0.5258, 0.5144, 0.9614], ["Hf", 0.3811, 0.2357, 0.8684], ["O", 0.9608, 0.9889, 0.8417], ["N", 0.9802, 0.8063, 0.9042], ["Hf", 0.7799, 0.2156, 0.766], ["O", 0.6361, 0.7598, 0.8513], ["Al", 0.6212, 0.367, 0.8069], ["O", 0.9598, 0.7426, 0.7857], ["Hf", 0.4924, 0.6536, 0.7013], ["O", 0.6831, 0.1762, 0.9101], ["Hf", 0.1381, 0.501, 0.9342], ["O", 0.8495, 0.0111, 0.9043], ["Hf", 0.4518, 0.3234, 0.7032], ["O", 0.1416, 0.7517, 0.8342], ["O", 0.1672, 0.833, 0.6711], ["Hf", 0.8356, 0.9766, 0.7012], ["O", 0.8447, 0.486, 0.9016], ["O", 0.0012, 0.2715, 0.847], ["Al", 0.0084, 0.8392, 0.9455], ["O", 0.8465, 0.674, 0.962], ["N", 0.8264, 0.1543, 0.6748], ["Hf", 0.8475, 0.3035, 0.8789], ["O", 0.8331, 0.3303, 0.7236], ["O", 0.666, 0.7867, 0.731], ["O", 0.4968, 0.9971, 0.6707], ["N", 0.17, 0.0524, 0.7846], ["O", 0.6578, 0.0343, 0.7955], ["Hf", 0.4999, 0.1779, 0.9341], ["Al", 0.3001, 0.7289, 0.8169], ["Hf", 0.8312, 0.8288, 0.8807], ["O", 0.6728, 0.041, 0.7343], ["O", 0.4244, 0.4749, 0.7245], ["O", 0.0009, 0.497, 0.6715], ["O", 0.5733, 0.2753, 0.8439], ["O", 0.2988, 0.605, 0.8505], ["O", 0.2646, 0.3942, 0.7771], ["O", 0.1546, 0.3317, 0.9605], ["Hf", 0.6858, 0.0108, 0.9321], ["O", 0.1634, 0.3383, 0.6699], ["Al", 0.4723, 0.7498, 0.8653], ["O", 0.7177, 0.1295, 0.8492], ["Al", 0.7117, 0.6935, 0.8222], ["N", 0.9909, 0.9906, 0.6717], ["O", 0.4972, 0.5002, 0.6698], ["Hf", 0.3137, 0.8461, 0.9312], ["N", 0.506, 0.0015, 0.9581], ["Hf", 0.811, 0.7279, 0.7552], ["O", 0.3347, 0.6677, 0.6724], ["O", 0.1498, 0.5947, 0.789], ["Al", 0.4145, 0.4879, 0.8059], ["Hf", 0.0947, 0.9216, 0.8228], ["O", 0.839, 0.1489, 0.9612], ["O", 0.7422, 0.8227, 0.7893], ["Hf", 0.5701, 0.8439, 0.7691], ["Hf", 0.7098, 0.516, 0.9287], ["O", 0.255, 0.1664, 0.728], ["O", 0.6609, 0.8235, 0.6715], ["N", 0.1667, 0.8344, 0.9606], ["N", 0.011, 0.0031, 0.9591], ["O", 0.3684, 0.9096, 0.7894], ["O", 0.6524, 0.8316, 0.961], ["N", 0.4227, 0.6676, 0.7926], ["O", 0.5229, 0.1946, 0.7878], ["N", 0.021, 0.3309, 0.9048], ["Hf", 0.9718, 0.5792, 0.8074], ["Hf", 0.3446, 0.0548, 0.762], ["O", 0.1668, 0.6695, 0.9049], ["O", 0.7114, 0.5448, 0.7304], ["O", 0.9967, 0.4952, 0.9635], ["O", 0.532, 0.3477, 0.9059], ["Hf", 0.6397, 0.1515, 0.6977], ["Hf", 0.5125, 0.0656, 0.8271], ["N", 0.3469, 0.3679, 0.8414], ["O", 0.2005, 0.2111, 0.8937], ["N", 0.6495, 0.3338, 0.6749]]}, "definitions": "The barrier for holes is the channel's valence edge less the insulator's, and that for electrons is the insulator's conduction edge less the channel's. By our own rule, the glass's valence edge passes over one filled level for every 20 anions, which in oxides usually puts it 0.2 to 0.7 eV under the highest, and with nitrogen can put it further. Its conduction edge passes over up to as many empty levels that are spread over fewer than ten atoms.", "run_times": ["r²SCAN and HSE06 on the channel's crystal (8 atoms): 8 s on 16 vCPUs (Intel Xeon).", "melt, quench and vibrations of the glass with PET-MAD, 6 runs (109 atoms): 2,021 to 3,197 s each on 4 vCPUs (AMD EPYC).", "r²SCAN relaxation of the glass in the DFT code, 6 runs (109 atoms): 165 to 440 s each on 16 vCPUs (AMD EPYC).", "levels of the glass in the DFT code, once with HSE06 and twice with dielectric-dependent PBE0, 6 runs (109 atoms): 573 to 859 s each on 16 vCPUs (AMD EPYC, Intel Xeon).", "melt and quench of the insulator on the channel with PET-MAD, 10 runs (277 atoms): 1,428 to 2,569 s each on 16 vCPUs (AMD EPYC).", "r²SCAN relaxation of the stack in the DFT code, 10 runs (373 atoms): 226 to 657 s each on 16 vCPUs (AMD EPYC, Intel Xeon)."]}